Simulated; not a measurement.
{"material": "Hf0.75Zr0.25O2 with Gd on 6.25% of the cation sites and compensating vacancies on 1.56% of the O sites, stress-free", "wanted": "its permittivity, stiffness and piezoelectric constants", "series": ["Fluorite oxides with 2 Gd on cation sites and 1 anion vacancy, in a cell of 32 formula units, stress-free: the host changes", "Hf0.75Zr0.25O2 with 2 X on cation sites and 1 anion vacancy, in a cell of 32 formula units, stress-free: the element X changes", "Hf0.75Zr0.25O2 with 2n Gd on cation sites and n anion vacancies, in a cell of 32 formula units, stress-free: the number n changes"], "method": "Plane-wave PAW DFT in our DFT code, at 0 K, in a neutral periodic cell of 32 formula units, Hf23Zr7Gd2O63, with a smooth cutoff centred at 570 eV (510 in HSE06). Structures were searched with the learned potential PET-MAD, and relaxed on the forces of r²SCAN+rVV10. The cations are in one fixed quasi-random arrangement. Vacancies and guest anions are on the lowest sites that a search of each stress-free phase found. The search for the tetragonal phase leans against forms in which Hf and Zr lose their eighth bond, so such a form can lie lower. The cell's edges are relaxed and its angles held, but for the monoclinic one. The 4f shell of Gd is held in the core. Values in r²SCAN, PBEsol, LDA and HSE06 are each relaxed again in that functional, on its own lattice. Gaps are between the last filled and the first empty level on four k-points that include Γ, after a search for lower electronic states. Optical permittivities and Born charges are by perturbation theory, on k-points that our DFT code refines. The ions' harmonic response, the stiffness and the Berry phases are by finite differences on the k-point (¼, ¼, ¼), and in HSE06 on those four points.", "definitions": "Permittivities are relative and at fixed strain, stiffnesses are at fixed field, and piezoelectric constants are the proper ones. All are those of one domain, with no part from moving walls, hopping defects or a change of phase. Axes 1, 2 and 3 are x, y and z, which lie along or near each cell's a, b and c. In the polar phase a is the long axis, and c points along the polarisation as counted from the fluorite structure. The tetragonal phase has a cell like the fluorite's, and its fourfold axis is that of its largest shift, which is usually a. d33f is along c, with the plane across it clamped. A mean is a third of the trace. The effective polar frequency is that at which one vibration with all the Born charges' strength would give the ions' part of the permittivity. The shifts are means along axis 3, for a field or a strain along it, and linearity is tested only there. Coordinations are Hoppe's effective ones.", "known_errors": ["Mean errors of r²SCAN+rVV10 against measurements at room temperature, with marks that were set beforehand: monoclinic and polar fluorites' static permittivity, 17% on 4 values (mark 25%); bulk yttria-stabilised zirconia's static permittivity, 21% on 4 values (mark 20%) and 44% on 1 change with doping, which misses; doped tetragonal and cubic films' static permittivity, 41% on 6 values (mark 25%), which misses; yttria-stabilised zirconia's optical permittivity, 9% on 1 value (mark 10%).", "For HfO2 and its alloys alone, the sizes were off by these amounts: static permittivity −31 to +145% (8 values).", "For ZrO2 and its alloys alone, the sizes were off by these amounts: static permittivity −11 to +27% (6 values); optical permittivity +9% (1 value).", "Laboratories differ by up to about half on these permittivities. Stiffnesses, piezoelectric constants, strained films and uncompensated vacancies weren't checked against measurements.", "Against denser k-meshes, in one or two doped cells, the semilocal permittivities, stiffnesses and e33 moved by 0.2% at most, and the shears' e by under 2%, but the one k-point splits tetragonal HfO2's two equal principal values by up to 6%.", "In 16 polar cells VASP, along our DFT code's patterns of shifts, differed on average by 2.9% in the ions' part of ε33, 3.7% in e33 and 0.6% in C33.", "In 3 doped hafnias, the standard deviation between two or three quasi-random arrangements was 0 to 2% in the monoclinic phase's mean static permittivity, 1 to 5% in the polar one's, 18 to 39% in the tetragonal one's and 7 to 43% in e33.", "In 5 doped zirconias, the standard deviation between two or three quasi-random arrangements was 0 to 1% in the monoclinic phase's mean static permittivity, 1 to 10% in the polar one's, 2 to 7% in the tetragonal one's and 3 to 32% in e33."], "phases": {"polar orthorhombic (Pca2₁)": {"mean_static_permittivity": {"r²SCAN+rVV10": 22.0, "r²SCAN": 22.7, "PBEsol": 23.4, "LDA": 22.1, "HSE06": 22.0}, "static_permittivity_11_22_33": {"r²SCAN+rVV10": [19.3, 23.3, 23.5], "r²SCAN": [19.9, 24.2, 24.2], "PBEsol": [20.5, 25.1, 24.4], "LDA": [19.5, 23.8, 23.1], "HSE06": [19.1, 23.2, 23.5]}, "mean_optical_permittivity": {"r²SCAN+rVV10": 4.76, "r²SCAN": 4.73, "PBEsol": 5.16, "LDA": 5.18, "HSE06": 4.43}, "e33_C_per_m2": {"r²SCAN+rVV10": -1.46, "r²SCAN": -1.29, "PBEsol": -1.35, "LDA": -1.52, "HSE06": -1.25}, "e31_C_per_m2": {"r²SCAN+rVV10": -1.37, "r²SCAN": -1.6, "PBEsol": -1.3, "LDA": -1.01, "HSE06": -1.65}, "e32_C_per_m2": {"r²SCAN+rVV10": -1.53, "r²SCAN": -1.51, "PBEsol": -1.44, "LDA": -1.42, "HSE06": -1.44}, "e15_C_per_m2": {"r²SCAN+rVV10": -0.19, "r²SCAN": -0.25, "PBEsol": -0.19, "LDA": -0.11, "HSE06": -0.28}, "e24_C_per_m2": {"r²SCAN+rVV10": 0.63, "r²SCAN": 0.62, "PBEsol": 0.68, "LDA": 0.71, "HSE06": 0.54}, "d33_pm_per_V": {"r²SCAN+rVV10": -2.5, "r²SCAN": -1.8, "PBEsol": -2.3, "LDA": -3.0, "HSE06": -1.7}, "d31_pm_per_V": {"r²SCAN+rVV10": -1.9, "r²SCAN": -3.0, "PBEsol": -1.9, "LDA": -0.5, "HSE06": -3.4}, "d32_pm_per_V": {"r²SCAN+rVV10": -2.4, "r²SCAN": -2.2, "PBEsol": -2.4, "LDA": -2.4, "HSE06": -1.9}, "d15_pm_per_V": {"r²SCAN+rVV10": -2.3, "r²SCAN": -3.2, "PBEsol": -2.4, "LDA": -1.2, "HSE06": -3.6}, "d24_pm_per_V": {"r²SCAN+rVV10": 7.1, "r²SCAN": 7.1, "PBEsol": 8.2, "LDA": 8.1, "HSE06": 6.0}, "d33f_pm_per_V": {"r²SCAN+rVV10": -3.89, "r²SCAN": -3.42, "PBEsol": -3.72, "LDA": -4.06, "HSE06": -3.22}, "C11_C22_C33_GPa": {"r²SCAN+rVV10": [380, 387, 380], "r²SCAN": [359, 386, 383], "PBEsol": [364, 372, 367], "LDA": [399, 390, 379], "HSE06": [351, 395, 392]}, "C23_C13_C12_GPa": {"r²SCAN+rVV10": [126, 116, 150], "r²SCAN": [126, 109, 140], "PBEsol": [125, 116, 146], "LDA": [133, 132, 165], "HSE06": [128, 105, 137]}, "C44_C55_C66_GPa": {"r²SCAN+rVV10": [89, 84, 121], "r²SCAN": [88, 79, 116], "PBEsol": [83, 78, 114], "LDA": [88, 87, 123], "HSE06": [90, 77, 116]}, "Hill_bulk_and_shear_moduli_GPa": {"r²SCAN+rVV10": [214, 107], "r²SCAN": [208, 105], "PBEsol": [208, 101], "LDA": [225, 107], "HSE06": [208, 105]}, "gap_eV": {"r²SCAN+rVV10": 3.83, "r²SCAN": 3.9, "PBEsol": 3.42, "LDA": 3.38, "HSE06": 5.0}, "lattice_constants_A": {"r²SCAN+rVV10": [5.26, 5.046, 5.085], "r²SCAN": [5.275, 5.059, 5.1], "PBEsol": [5.253, 5.044, 5.08], "LDA": [5.206, 5.005, 5.037], "HSE06": [5.27, 5.059, 5.099]}, "what_explains_them_in_r²SCAN+rVV10": {"volume_per_cation_site_A3": 33.74, "density_g_per_cm3": 9.331, "by_element": {"Gd": {"coordination": 6.4, "bond_A": 2.292, "bader_charge_e": 2.2, "mean_born_charge_e": 4.03, "shift_against_O_pm_per_MV_per_cm": 1.03, "shift_against_O_pm_per_percent_of_strain": -2.0}, "Hf": {"coordination": 6.7, "bond_A": 2.13, "bader_charge_e": 2.73, "mean_born_charge_e": 5.19, "shift_against_O_pm_per_MV_per_cm": 0.76, "shift_against_O_pm_per_percent_of_strain": -1.03}, "Zr": {"coordination": 6.6, "bond_A": 2.141, "bader_charge_e": 2.69, "mean_born_charge_e": 5.29, "shift_against_O_pm_per_MV_per_cm": 0.82, "shift_against_O_pm_per_percent_of_strain": -1.05}, "O": {"coordination": 3.4, "bond_A": 2.137, "bader_charge_e": -1.36, "mean_born_charge_e": -2.61}}, "largest_shear_stress_that_the_held_shape_leaves_GPa": 0.6, "anions'_mean_polar_shift_A": 0.275, "vacancies'_and_guest_anions'_sites": [{"what": "anion vacancy", "bonded_sites": ["Gd", "Hf", "Hf"], "nearest_dopant_A": 2.0}], "effective_polar_frequency_per_cm": 303, "ions'_part_of_the_permittivity_33": {"linear": 18.8, "between fields of ±1 MV/cm": 18.8}, "with_the_ions_clamped": {"e33_C_per_m2": 0.59, "C33_GPa": 435}, "ions'_part_of_e33_C_per_m2": {"linear": -2.04, "between strains of ±0.5%": -2.05}}}, "tetragonal (P4₂/nmc)": {"mean_static_permittivity": {"r²SCAN+rVV10": 52.8, "r²SCAN": 61.9, "PBEsol": 54.6, "LDA": 40.4, "HSE06": 62.1}, "static_permittivity's_principal_values": {"r²SCAN+rVV10": [21.7, 55.4, 81.3], "r²SCAN": [20.7, 71.7, 93.4], "PBEsol": [23.3, 57.6, 83.1], "LDA": [25.5, 41.8, 53.9], "HSE06": [20.9, 60.6, 104.7]}, "mean_optical_permittivity": {"r²SCAN+rVV10": 4.81, "r²SCAN": 4.77, "PBEsol": 5.23, "LDA": 5.25, "HSE06": 4.48}, "Hill_bulk_and_shear_moduli_GPa": {"r²SCAN+rVV10": [194, 62]}, "gap_eV": {"r²SCAN+rVV10": 4.67, "r²SCAN": 4.65, "PBEsol": 4.16, "LDA": 4.13, "HSE06": 5.79}, "lattice_constants_A": {"r²SCAN+rVV10": [5.165, 5.075, 5.091], "r²SCAN": [5.194, 5.091, 5.104], "PBEsol": [5.152, 5.07, 5.086], "LDA": [5.056, 5.033, 5.078], "HSE06": [5.18, 5.086, 5.099]}, "share_of_Hf_and_Zr_with_eight_bonds_of_those_that_vacancies_allow": {"r²SCAN+rVV10": 0.95, "r²SCAN": 0.8, "PBEsol": 0.95, "LDA": 0.91, "HSE06": 0.84}, "what_explains_them_in_r²SCAN+rVV10": {"volume_per_cation_site_A3": 33.36, "density_g_per_cm3": 9.436, "by_element": {"Gd": {"coordination": 7.8, "bond_A": 2.344, "bader_charge_e": 2.22, "mean_born_charge_e": 4.03, "shift_against_O_pm_per_MV_per_cm": 1.35}, "Hf": {"coordination": 6.7, "bond_A": 2.14, "bader_charge_e": 2.74, "mean_born_charge_e": 5.26, "shift_against_O_pm_per_MV_per_cm": 2.31}, "Zr": {"coordination": 6.8, "bond_A": 2.159, "bader_charge_e": 2.7, "mean_born_charge_e": 5.38, "shift_against_O_pm_per_MV_per_cm": 2.13}, "O": {"coordination": 3.4, "bond_A": 2.154, "bader_charge_e": -1.37, "mean_born_charge_e": -2.65}}, "largest_shear_stress_that_the_held_shape_leaves_GPa": 0.7, "anions'_mean_tetragonal_shift_along_a_b_c_A": [0.22, 0.0, 0.08], "vacancies'_and_guest_anions'_sites": [{"what": "anion vacancy", "bonded_sites": ["Hf", "Hf", "Hf", "Zr"], "nearest_dopant_A": 4.1}], "effective_polar_frequency_per_cm": 183, "ions'_part_of_the_permittivity_33": {"linear": 53.4, "between fields of ±1 MV/cm": 54.7}}}, "monoclinic (P2₁/c)": {"mean_static_permittivity": {"r²SCAN+rVV10": 17.7, "r²SCAN": 18.1, "PBEsol": 18.6, "LDA": 17.7, "HSE06": 17.4}, "static_permittivity's_principal_values": {"r²SCAN+rVV10": [14.9, 18.3, 19.8], "r²SCAN": [15.4, 18.6, 20.2], "PBEsol": [15.7, 19.1, 20.9], "LDA": [14.8, 18.2, 19.9], "HSE06": [15.1, 17.9, 19.4]}, "mean_optical_permittivity": {"r²SCAN+rVV10": 4.58, "r²SCAN": 4.55, "PBEsol": 4.96, "LDA": 4.98, "HSE06": 4.26}, "Hill_bulk_and_shear_moduli_GPa": {"r²SCAN+rVV10": [193, 94]}, "gap_eV": {"r²SCAN+rVV10": 4.22, "r²SCAN": 4.27, "PBEsol": 3.76, "LDA": 3.71, "HSE06": 5.41}, "lattice_constants_A": {"r²SCAN+rVV10": [5.306, 5.142, 5.202], "r²SCAN": [5.334, 5.162, 5.203], "PBEsol": [5.308, 5.143, 5.195], "LDA": [5.254, 5.097, 5.159], "HSE06": [5.335, 5.17, 5.193]}, "what_explains_them_in_r²SCAN+rVV10": {"angles_deg": [90.0, 90.0, 99.2], "volume_per_cation_site_A3": 35.03, "density_g_per_cm3": 8.987, "by_element": {"Gd": {"coordination": 6.8, "bond_A": 2.293, "bader_charge_e": 2.2, "mean_born_charge_e": 3.93, "shift_against_O_pm_per_MV_per_cm": 0.52}, "Hf": {"coordination": 6.6, "bond_A": 2.124, "bader_charge_e": 2.72, "mean_born_charge_e": 5.13, "shift_against_O_pm_per_MV_per_cm": 0.52}, "Zr": {"coordination": 6.5, "bond_A": 2.135, "bader_charge_e": 2.68, "mean_born_charge_e": 5.21, "shift_against_O_pm_per_MV_per_cm": 0.53}, "O": {"coordination": 3.4, "bond_A": 2.134, "bader_charge_e": -1.36, "mean_born_charge_e": -2.57}}, "largest_shear_stress_that_the_held_shape_leaves_GPa": 0.5, "vacancies'_and_guest_anions'_sites": [{"what": "anion vacancy", "bonded_sites": ["Hf", "Hf", "Zr"], "nearest_dopant_A": 3.6}], "effective_polar_frequency_per_cm": 341, "ions'_part_of_the_permittivity_33": {"linear": 13.6, "between fields of ±1 MV/cm": 13.6}}}}, "changes": {"from": "Hf0.75Zr0.25O2, stress-free", "the polar phase's mean static permittivity": {"r²SCAN+rVV10": 0.1, "r²SCAN": 0.1, "PBEsol": 0.2, "LDA": 0.2, "HSE06": 0.3, "methods_agree_on_the_sign": "too close to tell"}, "the polar phase's e33, in C/m²": {"r²SCAN+rVV10": 0.0, "r²SCAN": 0.03, "PBEsol": 0.04, "LDA": 0.02, "HSE06": 0.07, "methods_agree_on_the_sign": "too close to tell"}, "the polar phase's d33 with its plane clamped, in pm/V": {"r²SCAN+rVV10": -0.25, "r²SCAN": -0.14, "PBEsol": -0.11, "LDA": -0.17, "HSE06": -0.01, "methods_agree_on_the_sign": "too close to tell"}, "the tetragonal phase's mean static permittivity": {"r²SCAN+rVV10": -16.1, "r²SCAN": -34.4, "PBEsol": -18.3, "LDA": -10.2, "HSE06": -9.0, "methods_agree_on_the_sign": "yes"}, "the monoclinic phase's mean static permittivity": {"r²SCAN+rVV10": -0.2, "r²SCAN": -0.1, "PBEsol": -0.2, "LDA": -0.3, "HSE06": -0.1, "methods_agree_on_the_sign": "too close to tell"}}, "r²SCAN+rVV10_structure_of_the_polar_phase": {"cell_A": [[10.519, 0.0, 0.0], [0.0, 10.092, 0.0], [0.0, 0.0, 10.169]], "fractional_positions": {"Gd": "0.9892 0.9953 0.9975; 0.7621 0.4917 0.7450", "Hf": "0.9845 0.9905 0.5010; 0.0192 0.7578 0.2496; 0.9844 0.4902 0.4966; 0.0152 0.2585 0.7492; 0.7674 0.9939 0.2553; 0.7388 0.7688 0.0187; 0.7357 0.7595 0.4963; 0.7664 0.4914 0.2496; 0.7339 0.2559 0.4978; 0.4830 0.9917 0.9978; 0.4983 0.7636 0.7410; 0.5147 0.7582 0.2485; 0.4858 0.4901 0.0044; 0.4867 0.4872 0.5033; 0.5150 0.2551 0.7516; 0.5161 0.2588 0.2498; 0.2607 0.9923 0.7498; 0.2669 0.9914 0.2486; 0.2360 0.7565 0.0000; 0.2327 0.7579 0.4969; 0.2691 0.4913 0.2528; 0.2336 0.2618 0.0036; 0.2336 0.2573 0.4998", "Zr": "0.0182 0.7553 0.7482; 0.9859 0.4906 0.0003; 0.0176 0.2604 0.2516; 0.7645 0.9873 0.7458; 0.7341 0.2578 0.0022; 0.4832 0.9943 0.4969; 0.2675 0.4879 0.7503", "O": "0.8551 0.8431 0.8715; 0.8835 0.8512 0.6231; 0.8689 0.8553 0.3771; 0.8771 0.8496 0.1343; 0.9392 0.5911 0.8211; 0.8247 0.5935 0.5527; 0.9369 0.5868 0.3108; 0.8105 0.5877 0.0578; 0.8732 0.3427 0.8777; 0.8845 0.3519 0.6208; 0.8650 0.3565 0.3750; 0.8832 0.3606 0.1279; 0.9298 0.0854 0.7970; 0.8119 0.0829 0.5602; 0.9349 0.0898 0.3206; 0.8090 0.0942 0.0807; 0.6133 0.8603 0.8752; 0.6283 0.8880 0.6245; 0.6156 0.8914 0.3749; 0.6315 0.9017 0.1276; 0.5843 0.6447 0.5951; 0.6847 0.6621 0.3176; 0.5716 0.6587 0.0716; 0.6113 0.3876 0.8788; 0.6269 0.3802 0.6194; 0.6182 0.3960 0.3738; 0.6327 0.3943 0.1272; 0.6773 0.1485 0.8263; 0.5675 0.1531 0.5739; 0.6799 0.1596 0.3223; 0.5604 0.1605 0.0710; 0.3626 0.8566 0.8720; 0.3781 0.8571 0.6197; 0.3651 0.8543 0.3708; 0.3878 0.8557 0.1211; 0.4510 0.5911 0.8260; 0.3277 0.5960 0.5753; 0.4366 0.5918 0.3262; 0.3214 0.5916 0.0745; 0.3671 0.3555 0.8759; 0.3838 0.3534 0.6253; 0.3692 0.3558 0.3774; 0.3829 0.3551 0.1274; 0.4324 0.0848 0.8177; 0.3153 0.0913 0.5716; 0.4332 0.0905 0.3188; 0.3161 0.0877 0.0673; 0.1224 0.8840 0.8672; 0.1336 0.8947 0.6206; 0.1164 0.8943 0.3746; 0.1420 0.8865 0.1291; 0.1914 0.6541 0.8217; 0.0731 0.6556 0.5688; 0.1845 0.6581 0.3213; 0.0658 0.6629 0.0675; 0.1190 0.3920 0.8759; 0.1348 0.3933 0.6258; 0.1200 0.3951 0.3761; 0.1373 0.4035 0.1271; 0.1782 0.1550 0.8269; 0.0667 0.1606 0.5672; 0.1864 0.1592 0.3216; 0.0717 0.1752 0.0774"}}, "run_times": ["one phase's search with PET-MAD, and its r²SCAN+rVV10 relaxations in our DFT code, 6 runs (95 atoms): 727 to 2,242 s each on 8 vCPUs (AMD EPYC, Intel Xeon).", "r²SCAN+rVV10 relaxations and responses to fields and strains, for 3 phases, in our DFT code (95 atoms): 7,025 s on 16 vCPUs (Intel Xeon).", "the phases relaxed again in r²SCAN, in our DFT code, with steps from PET-MAD (95 atoms): 241 s on 8 vCPUs (Intel Xeon).", "r²SCAN relaxations and responses to fields and strains, for 3 phases, in our DFT code (95 atoms): 4,020 s on 16 vCPUs (AMD EPYC).", "the phases relaxed again in PBEsol, in our DFT code, with steps from PET-MAD (95 atoms): 390 s on 8 vCPUs (Intel Xeon).", "PBEsol relaxations and responses to fields and strains, for 3 phases, in our DFT code (95 atoms): 1,835 s on 16 vCPUs (AMD EPYC).", "the phases relaxed again in LDA, in our DFT code, with steps from PET-MAD (95 atoms): 201 s on 8 vCPUs (Intel Xeon).", "LDA relaxations and responses to fields and strains, for 3 phases, in our DFT code (95 atoms): 1,476 s on 16 vCPUs (Intel Xeon).", "HSE06 relaxations and responses to fields and strains, for 3 phases, in our DFT code (95 atoms): 534 s on one H100."]}